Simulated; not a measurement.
{"formula": "La2Zn3AlGe4", "space_group": "P-4m2", "property": "electric field gradients and quadrupole couplings", "method": {"name": "r²SCAN", "program": "dft", "known_error": "In our tests on 74 crystals, 83 quadrupole couplings of various elements lay typically 10% from the measured ones, and within 25% four times in five, though small ones can be far off."}, "notes": ["The gradients are for atoms at rest. Vzz is the tensor's principal value of largest size. A coupling is the size of eQVzz/h, for the isotope's tabulated quadrupole moment Q (Stone, IAEA, INDC(NDS)-0833, 2021). A site's number counts its element's sites in the structure's order."], "caution": "Some of these results are doubtful; see the notes after them.", "values": {"sites": {"La": {"Vzz_1e21_V_per_m2": 0.38, "asymmetry": 0.75, "isotope": "139La", "quadrupole_coupling_size_MHz": 1.89, "highest_NQR_line_MHz": 0.382}, "Zn1": {"Vzz_1e21_V_per_m2": -0.96, "asymmetry": 0.0, "isotope": "67Zn", "quadrupole_coupling_size_MHz": 2.82, "highest_NQR_line_MHz": 0.847}, "Zn2": {"Vzz_1e21_V_per_m2": -1.01, "asymmetry": 0.12, "isotope": "67Zn", "quadrupole_coupling_size_MHz": 2.98, "highest_NQR_line_MHz": 0.89}, "Al": {"Vzz_1e21_V_per_m2": -2.06, "asymmetry": 0.0, "Vzz_axis": "along c", "isotope": "27Al", "quadrupole_coupling_size_MHz": 7.29, "highest_NQR_line_MHz": 2.19}, "Ge1": {"Vzz_1e21_V_per_m2": -11.2, "asymmetry": 0.0, "isotope": "73Ge", "quadrupole_coupling_size_MHz": 53.0, "highest_NQR_line_MHz": 8.83}, "Ge2": {"Vzz_1e21_V_per_m2": -11.3, "asymmetry": 0.0, "isotope": "73Ge", "quadrupole_coupling_size_MHz": 53.8, "highest_NQR_line_MHz": 8.96}, "Ge3": {"Vzz_1e21_V_per_m2": -1.79, "asymmetry": 0.04, "isotope": "73Ge", "quadrupole_coupling_size_MHz": 8.5, "highest_NQR_line_MHz": 1.42}}}, "structure": {"cell": {"a": 4.549, "c": 9.793}, "sites": [["La", "2g", 0, 0.5, 0.2624], ["Zn", "1a", 0, 0, 0], ["Zn", "2g", 0, 0.5, 0.6207], ["Al", "1b", 0.5, 0.5, 0], ["Ge", "1c", 0.5, 0.5, 0.5], ["Ge", "1d", 0, 0, 0.5], ["Ge", "2g", 0, 0.5, 0.8721]], "relaxed_in": "r²SCAN", "starting_structure": "a calculated one from the Alexandria database"}, "ground_state": {"method": "r²SCAN", "program": "dft", "energy_above_hull_meV_per_atom": 80, "magnetic_order": "none"}, "notes_on_the_results": {"notes": ["By Löwdin's projections, Al's p orbital along the axis of Vzz holds 0.78 electrons, and the two across it 0.67 each on average. These counts move charge from anions to cations, so they compare only between sites with like neighbours, and to about 0.03 electron. In our tests an imbalance of under 0.2 electron followed the gradient poorly.", "At La, Zn1, Zn2, Ge1, Ge2 and Ge3, a coarser mesh of k-points may change the gradient by up to a quarter, or by 0.04 × 10²¹ V/m² where it is small."]}, "run_times": {"this_property": ["r²SCAN single point with electric field gradients, 2 runs (10 atoms): 22 s (968 k-points) and 42 s (1,960 k-points) on 16 vCPUs (Intel Xeon).", "r²SCAN single point (10 atoms, 432 k-points): 59 s on 4 vCPUs (Intel Xeon).", "Together these used 21 vCPU-minutes."]}}